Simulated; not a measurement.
{"formula": "Sr2Pd2Ga", "space_group": "Immm", "property": "optical response and colour of a metal", "method": {"name": "r²SCAN", "program": "dft", "known_error": "In our tests on 21 metals, its reflectance near 633 nm missed the measured one by 4 percentage points in the median, but by 19 to 28 in copper, TiN and AuAl₂, and in an earlier test by 38 in VN."}, "notes": ["The spectrum is that of independent particles, without local fields or spin–orbit coupling. The free electrons' damping isn't calculated, but taken as 0.1 eV. The transitions between bands are smeared by 0.1 eV, and their lifetimes, which would smooth peaks and dips, are left out.", "A reflectance is a flat surface's at normal incidence, and the colour is that of its mirror reflection in daylight. They and ε are means over polarisations. The film is free-standing and has that mean ε, and the sunlight is AM1.5G. The sphere is far smaller than the wavelength, and a value for a range is a mean over photon energy.", "The lowest plasmon is taken as the first energy at which ε₁ rises through zero with an ε₂ under 2, or under 5 if that zero is sharp. The strongest peak of energy loss can lie far higher."], "caution": "The crystal's structure or ground state is in some doubt; see the notes after the results.", "structure": {"cell": {"a": 4.318, "b": 5.862, "c": 9.593}, "sites": [["Sr", "4i", 0, 0, 0.3071], ["Pd", "4g", 0, 0.241, 0], ["Ga", "2b", 0, 0.5, 0.5]], "relaxed_in": "r²SCAN", "starting_structure": "a calculated one from the Alexandria database"}, "values": {"unscreened_plasma_energy_of_free_electrons_eV": 3.87, "least_unscreened_plasma_energy_over_polarisations_eV": 1.75, "polarisation_of_plasmon_and_onset": "along a", "lowest_plasmon_eV": 7.14, "interband_onset_eV": null, "reflectance_percent": {"450 nm": 44, "550 nm": 57, "633 nm": 58, "650 nm": 59}, "permittivity_at_633_nm": {"ε1": -6.1, "ε2": 9.0}, "interband_ε2": {"0.5 eV": 63, "0.75 eV": 56, "1 eV": 30, "1.25 eV": 19, "1.5 eV": 16, "2 eV": 8.6, "3 eV": 5.9, "5 eV": 4.2}, "plasmonic_quality_−ε1/ε2_at_633_nm": 0.68, "colour_CIELAB": {"L*": 79, "a*": -4, "b*": 11, "C*": 12}, "sunlight_absorbed_by_an_opaque_piece_percent": 39, "daylight_through_a_10_nm_film_percent": 45, "width_of_hyperbolic_range_eV": 0.0, "absorption_of_a_small_sphere_in_water_um2_per_um3": {"400 to 700 nm": 31, "700 to 1350 nm": 6.2}, "mean_interband_ε2_from_800_to_2500_nm": 35}, "ground_state": {"method": "r²SCAN", "program": "dft", "energy_above_hull_meV_per_atom": 20, "magnetic_order": "none"}, "notes_on_the_results": {"notes": ["The free electrons' plasma energy is 3.87 eV (5.6 along a, 3.2 along b and 1.8 along c). The plasmon is given for light polarised along a, where the crystal conducts best. With the transitions between bands, the lowest plasmon lies at 7.14 eV, where that polarisation's ε₁ rises through zero and ε₂, with the free electrons' part, is 1.8. By axis, the lowest plasmons are: 7.14 eV along a, none under 8 eV (a zero at 5.81 eV is too damped) along b and 6.61 eV (a zero at 0.24 eV is too damped) along c.", "Up to 8 eV, the mean ε₂ of the transitions between bands has a local peak of 3.1 at 7.2 eV. For light polarised along a, the ε₂ of the transitions between bands is already over 1 at 0.3 eV, the lowest energy that is looked at, so no onset is given. A clear window, in which it stays under 1 just above the plasmon, is looked for only where the plasmon lies under 5 eV.", "At 633 nm, by axis, ε is −13 + 7.1i along a, −6.5 + 12i along b and 0.88 + 8.0i along c. Depending on the polarisation, it reflects 78% along a, 59% along b and 36% along c, a contrast of 42 points.", "The absorption of a small sphere of it in water has no strong, clear peak between 0.5 and 5 eV, but rises to 94 μm² per μm³ by 5 eV. The sphere's plasmon needs ε₁ near −3.5 and a small ε₂.", "From 2.46 eV to 4.43 eV, ε₁ is negative for one polarisation and positive for another, and that is the widest of several such stretches. But to count as hyperbolic it has to be larger in size than ε₂ in both, and no such range is 0.05 eV wide. Within that stretch it comes nearest at 3.48 eV, where ε is −0.82 + 4.6i along a, −4.1 + 6.1i along b and 4.3 + 6.4i along c.", "The remaining notes are on the crystal's structure and ground state.", "The crystal lies 20 meV per atom above another structure of this formula, one built by analogy with a form of Sr₂Pd₂In, in space group C2/c."]}, "run_times": {"this_property": ["r²SCAN single point with independent-particle optics (5 atoms, 576 k-points, 288-point k-mesh for the optics, 91 bands, k·p interpolation between the k-points): 1.7 min on 4 vCPUs (Intel Xeon)."]}}